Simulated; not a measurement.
{"material": "amorphous Al₇₅B₁₅Si₁₀ oxide", "family": "silicate glasses and oxynitrides", "design": {"base": "Al", "second": "B", "second_percent": 15, "third": "Si", "third_percent": 10, "fourth": null, "fourth_percent": 0, "nitrogen": 0}, "nominal_atomic_percent": {"Al": 29.41, "B": 5.88, "O": 60.78, "Si": 3.92}, "method": "One cell of this glass, which learned potentials quenched from the melt and DFT then relaxed. One cell's values scatter about the glass's. Springs kept the hot anions from pairing. So fast a quench leaves more disorder than a real glass has, and the composition may really crystallise or unmix. VASP then calculated the cells in r²SCAN+rVV10 at one k-point, without spin. A cell counts as relaxed if no force is over 0.15 eV/Å. A learned potential proposes how the ions follow a strain or a field, and directions in which it slides are pinned. That can leave one cell's modulus a fifth too high. The moduli are Voigt's averages, an upper bound. Neighbours are counted within 1.32 times the cation's usual distance to its three nearest anions, and their means are over the cations. The mean bond length averages each kind of bond's median. The formation energy is from the elements' crystals and molecules, whose runs had their own cutoff and k-meshes, with no correction. The electrons' responses are plain r²SCAN's. The spectrum is of independent electrons on a finer mesh, with the empty bands raised by HSE06's shift. Tauc's line is fitted where α is 30,000 to 200,000 per cm, and no gap is given where it ends well below the cells' lowest transitions. The index is at 633 nm, from ε∞ in a finite field, with that spectrum's dispersion.", "check_against_measurements": {"summary": "Against measurements on dense films and bulk glasses of oxides and oxynitrides, this method's mean error, and its root-mean-square error in a change, were: density 1% low and 5% (45 cases); Young's modulus 18% low and 21% (29 cases); index 1% high and 3% (34 cases); dielectric constant κ 3% low and 37% (76 cases); Tauc gap 13% low and 23% (31 cases, and 1 with no value). Over amorphous materials of all sorts, they were 1% high and 2% for 50 bond lengths, and 1% high and 13% for 53 coordination numbers. No formation energy or thermal conductivity was compared.", "properties": {"density": {"bar": "met", "least_change_taken_as_resolved": "12%"}, "Young's modulus": {"bar": "missed, with an error in a change of 21% (23% among films), against a bar of 11% and 64% for predicting no change", "least_change_taken_as_resolved": "26%"}, "refractive index": {"bar": "missed, with an error in a change of 4.1% among films, against a bar of 3.5% and 19% for predicting no change", "least_change_taken_as_resolved": "7%"}, "dielectric constant κ": {"bar": "missed, with an error in a change of 37% (45% among films), against a bar of 15% and 90% for predicting no change", "least_change_taken_as_resolved": "45%"}, "Tauc gap": {"bar": "missed, with an error in a change of 23%, against a bar of 9% and 39% for predicting no change", "least_change_taken_as_resolved": "26%"}, "mean bond length": {"bar": "missed, with an error in a change of 2.7% among films, against a bar of 2% and 22% for predicting no change", "least_change_taken_as_resolved": "4%"}, "mean coordination number": {"bar": "missed, with an error in a change of 13% (15% among films), against a bar of 10% and 69% for predicting no change", "least_change_taken_as_resolved": "17%"}}}, "atoms_in_the_cell": {"Al": 30, "B": 6, "O": 62, "Si": 4}, "density_g_per_cm3": 2.932, "youngs_modulus_gpa": 135.582, "mean_coordination": 4.225, "mean_bond_length_angstrom": 1.744, "formation_energy_ev_per_atom": -3.099, "static_dielectric_constant": 7.363, "refractive_index": 1.635, "tauc_gap_ev": 6.007, "bulk_modulus_gpa": 100.528, "shear_modulus_gpa": 53.16, "electronic_dielectric_constant": 2.636, "hse06_gap_between_levels_at_gamma_ev": 5.377, "failures": [], "structure_from_the_learned_potential": {"cubic_cell_side_angstrom": 10.39, "positions_angstrom": {"Al": [[7.75, 10.175, 5.7], [8.507, 10.048, 8.628], [6.385, 5.166, 8.441], [8.315, 2.568, 7.432], [9.107, 7.076, 9.248], [10.12, 10.261, 3.208], [7.872, 7.031, 6.318], [8.321, 5.289, 0.636], [9.515, 2.643, 9.725], [4.052, 1.968, 1.605], [7.323, 2.919, 1.775], [2.132, 8.266, 2.37], [3.822, 0.212, 9.418], [0.741, 7.124, 7.249], [3.269, 3.169, 4.95], [4.292, 6.917, 6.973], [2.465, 9.079, 6.197], [8.221, 7.737, 3.696], [5.259, 2.434, 7.331], [5.284, 8.955, 4.99], [8.724, 2.396, 4.501], [5.713, 9.559, 8.076], [2.887, 0.304, 3.566], [0.657, 3.793, 7.136], [1.776, 5.12, 2.756], [4.302, 7.292, 9.834], [5.773, 1.716, 4.276], [4.125, 6.041, 3.872], [1.951, 3.791, 10.334], [9.749, 8.509, 0.984]], "B": [[4.995, 3.738, 0.397], [10.129, 9.435, 6.191], [1.49, 7.171, 10.151], [2.945, 3.832, 7.706], [6.66, 5.658, 2.717], [1.633, 1.334, 6.08]], "O": [[7.823, 5.803, 9.377], [1.122, 7.964, 0.888], [1.4, 9.591, 3.357], [0.77, 2.338, 10.389], [2.18, 0.276, 9.872], [4.134, 3.482, 8.115], [9.212, 8.774, 2.676], [4.073, 6.029, 5.561], [2.279, 1.632, 4.82], [2.618, 6.701, 2.99], [8.905, 6.525, 4.873], [2.501, 3.844, 6.415], [0.456, 5.484, 6.39], [6.195, 0.117, 4.858], [5.06, 7.273, 0.985], [3.541, 9.546, 4.857], [0.331, 5.154, 3.671], [0.734, 8.473, 5.979], [9.145, 3.882, 5.366], [4.382, 1.382, 3.244], [7.187, 2.506, 3.571], [0.595, 6.97, 9.094], [0.08, 10.385, 1.226], [1.346, 4.781, 1.144], [5.517, 3.065, 1.491], [2.349, 1.329, 1.887], [9.762, 1.531, 3.467], [5.508, 5.245, 3.202], [0.643, 2.146, 6.516], [4.807, 0.802, 0.42], [9.278, 6.746, 0.71], [2.081, 0.28, 6.792], [9.208, 7.254, 7.452], [7.291, 8.341, 5.134], [9.604, 3.609, 8.189], [6.729, 5.939, 6.871], [8.632, 3.519, 0.517], [5.019, 7.821, 3.635], [2.581, 7.587, 7.201], [7.183, 6.911, 2.65], [5.727, 4.468, 10.01], [4.917, 6.348, 8.513], [7.505, 4.734, 2.109], [5.056, 8.528, 6.699], [9.07, 8.82, 9.771], [3.085, 4.273, 3.622], [4.371, 8.953, 9.18], [8.647, 1.416, 8.826], [9.817, 9.887, 7.386], [1.861, 4.089, 8.565], [7.415, 1.272, 1.128], [3.611, 3.301, 0.36], [7.308, 9.691, 7.329], [6.197, 9.501, 1.871], [9.424, 9.811, 5.039], [2.714, 6.708, 10.078], [3.582, 9.22, 2.069], [4.858, 0.812, 8.021], [6.753, 9.93, 9.615], [8.085, 1.577, 5.974], [4.883, 2.575, 5.572], [6.742, 3.303, 7.752]], "Si": [[1.311, 0.893, 0.677], [9.92, 5.253, 5.007], [5.03, 8.398, 2.103], [6.374, 0.188, 0.655]]}}, "structure_relaxed_by_dft": {"cubic_cell_side_angstrom": 10.386, "positions_angstrom": {"Al": [[7.749, 10.173, 5.699], [8.5, 10.048, 8.63], [6.391, 5.159, 8.431], [8.316, 2.574, 7.431], [9.106, 7.075, 9.246], [10.119, 10.268, 3.202], [7.875, 7.024, 6.313], [8.326, 5.289, 0.637], [9.515, 2.64, 9.725], [4.055, 1.964, 1.605], [7.326, 2.919, 1.775], [2.131, 8.266, 2.375], [3.825, 0.209, 9.409], [0.738, 7.121, 7.249], [3.265, 3.163, 4.941], [4.277, 6.911, 6.971], [2.463, 9.077, 6.199], [8.225, 7.747, 3.698], [5.263, 2.427, 7.328], [5.284, 8.953, 4.993], [8.719, 2.401, 4.501], [5.714, 9.546, 8.074], [2.888, 0.303, 3.566], [0.662, 3.794, 7.135], [1.773, 5.114, 2.749], [4.309, 7.281, 9.832], [5.77, 1.718, 4.276], [4.111, 6.035, 3.879], [1.95, 3.804, 10.329], [9.751, 8.516, 0.98]], "B": [[4.993, 3.744, 0.398], [10.126, 9.448, 6.19], [1.492, 7.152, 10.155], [2.946, 3.831, 7.699], [6.65, 5.661, 2.724], [1.621, 1.337, 6.073]], "O": [[7.822, 5.803, 9.376], [1.126, 7.961, 0.893], [1.398, 9.591, 3.357], [0.776, 2.346, 0.001], [2.184, 0.288, 9.857], [4.131, 3.464, 8.112], [9.21, 8.78, 2.67], [4.06, 6.008, 5.569], [2.277, 1.629, 4.811], [2.611, 6.698, 2.996], [8.915, 6.537, 4.869], [2.494, 3.831, 6.407], [0.454, 5.483, 6.389], [6.194, 0.117, 4.853], [5.064, 7.262, 0.988], [3.541, 9.542, 4.861], [0.338, 5.137, 3.675], [0.735, 8.477, 5.984], [9.127, 3.888, 5.364], [4.384, 1.376, 3.242], [7.183, 2.503, 3.571], [0.595, 6.953, 9.093], [0.08, 10.385, 1.218], [1.334, 4.808, 1.131], [5.52, 3.06, 1.487], [2.352, 1.32, 1.888], [9.76, 1.542, 3.462], [5.493, 5.245, 3.207], [0.626, 2.154, 6.496], [4.805, 0.793, 0.42], [9.28, 6.749, 0.713], [2.067, 0.281, 6.791], [9.206, 7.257, 7.45], [7.291, 8.34, 5.137], [9.608, 3.605, 8.19], [6.745, 5.914, 6.859], [8.636, 3.52, 0.521], [5.014, 7.814, 3.646], [2.578, 7.582, 7.202], [7.177, 6.914, 2.669], [5.719, 4.475, 9.998], [4.922, 6.344, 8.502], [7.491, 4.735, 2.103], [5.057, 8.515, 6.7], [9.076, 8.819, 9.762], [3.08, 4.264, 3.608], [4.375, 8.945, 9.183], [8.643, 1.418, 8.826], [9.804, 9.901, 7.382], [1.862, 4.098, 8.564], [7.416, 1.272, 1.129], [3.6, 3.302, 0.371], [7.304, 9.694, 7.329], [6.2, 9.496, 1.879], [9.421, 9.82, 5.028], [2.722, 6.696, 10.075], [3.584, 9.214, 2.077], [4.86, 0.804, 8.013], [6.757, 9.915, 9.615], [8.079, 1.58, 5.975], [4.88, 2.577, 5.569], [6.741, 3.303, 7.755]], "Si": [[1.313, 0.898, 0.672], [9.915, 5.253, 5.006], [5.033, 8.388, 2.111], [6.373, 0.185, 0.657]]}}, "run_times": ["melt and quench on the learned potential PET-MAD-S 1.6 (with VASP's single points, to correct its pressure), 6 runs (102 atoms): 6,378 to 6,728 s each on 4 vCPUs (AMD EPYC).", "r²SCAN+rVV10 relaxation in VASP, 6 runs (102 atoms): 224 to 425 s each on 16 vCPUs (AMD EPYC).", "r²SCAN response to a field in VASP, 4 runs (102 atoms): 719 to 1,046 s each on 16 vCPUs (AMD EPYC, Intel Xeon).", "r²SCAN+rVV10 force constants in VASP, 4 runs (102 atoms): 455 to 771 s each on 16 vCPUs (AMD EPYC).", "r²SCAN+rVV10 elastic constants in VASP, 6 runs (102 atoms): 579 to 1,061 s each on 16 vCPUs (AMD EPYC, Intel Xeon).", "HSE06 levels in VASP, 4 runs (102 atoms): 89 to 170 s each on 16 vCPUs (AMD EPYC, Intel Xeon).", "r²SCAN optical spectrum in VASP, 4 runs (102 atoms): 528 to 660 s each on 16 vCPUs (AMD EPYC)."]}